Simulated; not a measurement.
{"material": "amorphous SiO₂/largely crystalline HfO₂ with an oxide layer of 75% Sc and 25% Al", "family": "dipole layers between amorphous silica and largely crystalline hafnia", "design": {"dopant": "Sc", "codopant": "Al", "share": 25}, "added_cations_1e14_per_cm2": {"Al": 1.81, "Sc": 5.44}, "method": "Learned potentials made this structure. NEP89 quenched the two films, and PET-MAD relaxed them, and then, with every mass set to 25 u, melted the middle of the stack at 5000 K, held it at 3200 K for 4.5 ps, cooled it to 1400 K in 9 ps and then to 100 K, and relaxed it. r²SCAN at 500 eV (PAW, Γ point, dipole correction) then relaxed it for up to 12 steps, towards 0.12 eV/Å. Atoms tagged 0 stayed where the potentials put them, and those tagged 2 moved as one body. The undoped stacks' and crystalline oxides' values were calculated beforehand in the DFT code, with the same PAW files. A threshold shift is the vacuum step of a blank, which is the same stack with a layer of HfO₂, less this stack's.", "check_against_measurements": "This method missed its check: for six elements, differences between mean shifts were 0.32 V off, where 0.25 was allowed and predicting no change gives 0.44. That supports a large change's direction, and not its size. The other quantities are unchecked. Measured with Al alone, in other stacks: +40 mV for each 10¹⁴/cm² (Suarez-Segovia et al., IEEE Electron Device Letters), and +0.12 V for 0.56 nm of its oxide (Zheng et al., IEEE Transactions on Electron Devices, 2022). Measured with Sc alone, in other stacks: −0.05 V for a whole film of its oxide, with fixed charge taken out (Adachi et al., ECS Transactions 11(4), 157, 2007).", "limits": "There is no silicon channel, gate metal or fixed charge, and the layer was put at the interface by hand. The potentials have no explicit long-range electrostatics. PET-MAD's energies favour large dipoles more than r²SCAN's do, so it probably exaggerates differences between layers. The slab's free faces can set its gap. The melt's height is fixed by an assumed volume for each oxide, which the added thickness mostly repeats.", "note": "This is one small glass. Its step scatters from glass to glass by 0.6 to 1.2 V, depending on the layer, so only the mean of many is a prediction. A state's shares are as the DFT code divides it among the atoms, and another division would give other shares.", "zero_of_the_shifts": "The blank only adds HfO₂ to HfO₂, which should shift nothing, yet its vacuum step lies 0.26 ± 0.05 V from that of the stack with no layer, for an unknown cause. So the zero of these shifts is unsure by about that much, and those from the blank were mostly more negative than the measured ones. This layer's mean shift is negative from the blank and positive from the stack with no layer, so the calculation doesn't show which way it moves a threshold.", "threshold_shift_of_all_cells_V": {"mean": -0.063, "standard_error": 0.067, "cells": 127, "mean_from_the_stack_with_no_layer": 0.198}, "r2SCAN": {"vacuum_step_hafnia_less_silica_eV": -1.571, "slab_gap_eV": 4.225, "highest_filled_state_shares": {"Si": 0.0, "O": 0.95, "Hf": 0.04, "Sc": 0.0, "Al": 0.0}, "lowest_empty_state_shares": {"Si": 0.01, "O": 0.3, "Hf": 0.18, "Sc": 0.49, "Al": 0.01}, "threshold_shift_V": -0.733, "largest_force_left_eV_per_angstrom": 0.106, "dopants": {"Al": {"effective_coordination_number": 3.64, "oxygen_bond_angstrom": 1.767, "share_of_its_oxygens_on_Si": 0.86, "share_of_its_oxygens_on_Hf": 0.14}, "Sc": {"effective_coordination_number": 4.82, "oxygen_bond_angstrom": 2.081, "share_of_its_oxygens_on_Si": 0.44, "share_of_its_oxygens_on_Hf": 0.76}}, "Si_O_Si_bridges": 38, "oxygens_on_one_Si": 20, "O_O_bonds": 0}, "structure_from_the_learned_potentials": {"cell_angstrom": [10.5, 10.5, 29.0], "elements": "Si O Si Si Si O O Si O O Si O O O O O Si O Si O O O O Si O Si Si O O O O Si O O O Si Si Si O O O Si Si Si Si O Si O O O O O O Si O O Si O O O O O O O O O Si O O Si O O Hf Hf O O O O Hf O Hf O O O O O O O Hf O O O O Hf Hf O O O Hf Hf O O Hf Hf O O O Hf O O O O O O O Hf Hf O Hf O O O O O O O O Hf O Hf O Hf Hf O O Hf O Hf O Hf O Hf Hf O Sc O O Sc Sc O O Sc O Sc Al O O Al O O O O O Sc", "tags": "00010100000110000111010101100011010000111011011010101100001101001110101121222121112211121121222212212221221122112221221111221112121121122122111111111111111111111111", "positions_angstrom": [[4.517, 4.554, 6.362], [3.075, 4.313, 7.056], [4.161, 9.939, 6.38], [8.408, 4.359, 11.566], [8.043, 7.101, 6.445], [4.281, 0.428, 10.418], [4.951, 3.144, 5.706], [3.866, 0.668, 8.86], [1.1, 3.578, 8.722], [8.564, 9.489, 8.811], [5.426, 1.963, 6.723], [7.181, 8.262, 10.602], [10.193, 0.757, 15.396], [9.339, 2.092, 8.451], [1.422, 2.11, 6.615], [8.844, 5.83, 5.849], [1.598, 0.598, 7.196], [6.249, 6.486, 12.303], [4.538, 0.775, 11.988], [8.28, 5.816, 10.839], [9.036, 8.365, 6.507], [4.74, 4.454, 13.513], [6.899, 2.22, 7.288], [8.687, 5.871, 14.172], [2.257, 0.732, 8.674], [6.914, 6.696, 10.893], [8.442, 9.25, 10.397], [7.51, 6.721, 7.943], [4.508, 1.939, 8.077], [8.569, 0.456, 6.554], [10.429, 9.211, 13.489], [10.015, 7.94, 12.555], [5.689, 4.797, 7.469], [6.133, 1.308, 12.24], [2.621, 10.382, 6.16], [6.006, 6.187, 8.242], [9.541, 4.578, 6.564], [8.461, 1.982, 7.069], [1.923, 7.292, 14.766], [5.83, 6.108, 9.82], [0.725, 6.838, 12.455], [9.264, 9.726, 7.344], [3.418, 4.174, 14.576], [1.967, 6.399, 13.381], [1.624, 3.633, 7.169], [3.976, 2.274, 12.248], [7.635, 0.643, 12.601], [5.227, 0.574, 5.908], [6.923, 3.715, 11.63], [0.638, 4.596, 6.305], [7.308, 9.847, 13.507], [5.017, 7.252, 7.521], [9.733, 8.516, 11.076], [6.05, 1.685, 16.578], [9.304, 4.631, 8.198], [4.519, 5.859, 5.371], [5.155, 7.275, 5.894], [0.322, 10.137, 7.388], [6.148, 0.374, 17.588], [5.634, 1.058, 15.171], [6.736, 7.377, 5.51], [1.859, 10.343, 14.806], [4.384, 8.617, 5.473], [4.37, 9.854, 8.019], [8.878, 4.574, 13.143], [9.543, 3.581, 10.648], [0.303, 9.816, 14.933], [8.979, 3.137, 6.048], [9.963, 5.868, 15.152], [10.008, 3.449, 9.083], [4.292, 10.055, 13.04], [9.063, 5.135, 17.892], [3.737, 2.908, 22.108], [0.159, 9.25, 18.291], [8.98, 1.497, 21.623], [3.739, 1.535, 23.583], [1.99, 4.026, 21.806], [0.287, 0.176, 19.737], [0.238, 2.911, 22.104], [7.106, 2.649, 19.875], [5.489, 1.371, 19.505], [7.315, 5.756, 15.02], [5.485, 1.497, 21.622], [3.735, 6.795, 23.554], [1.606, 5.391, 17.605], [0.295, 7.932, 19.928], [4.068, 9.372, 16.055], [1.992, 9.282, 21.794], [1.96, 6.518, 19.469], [7.174, 0.078, 19.802], [7.237, 4.356, 23.627], [0.268, 5.358, 19.776], [3.734, 4.353, 23.629], [0.24, 8.165, 22.075], [5.485, 5.504, 23.192], [8.986, 4.022, 21.812], [7.199, 7.887, 19.901], [3.743, 9.591, 23.613], [8.99, 0.241, 23.2], [7.349, 9.156, 18.25], [5.485, 4.023, 21.817], [0.239, 4.356, 23.621], [7.24, 8.162, 22.079], [1.606, 1.658, 16.092], [0.236, 6.795, 23.546], [5.483, 6.75, 21.6], [3.774, 2.545, 19.997], [8.99, 6.443, 19.517], [5.494, 9.28, 21.797], [1.99, 6.755, 21.596], [5.106, 7.59, 14.56], [5.779, 5.305, 17.715], [7.234, 1.537, 23.584], [0.242, 9.593, 23.613], [0.239, 1.536, 23.574], [8.94, 1.206, 19.55], [3.741, 8.163, 22.076], [7.234, 6.796, 23.555], [5.508, 6.477, 19.484], [3.659, 7.89, 19.889], [9.069, 2.633, 18.212], [3.83, 0.098, 19.272], [8.981, 6.752, 21.597], [7.244, 9.592, 23.618], [3.705, 5.387, 19.341], [1.908, 7.953, 17.903], [9.038, 7.864, 18.085], [1.989, 5.504, 23.185], [8.971, 10.374, 17.968], [7.235, 2.909, 22.11], [0.428, 2.693, 19.94], [5.967, 9.565, 14.898], [8.987, 5.503, 23.187], [0.215, 3.105, 16.134], [5.396, 7.937, 18.0], [5.492, 0.241, 23.201], [1.993, 1.499, 21.621], [0.198, 3.9, 18.238], [8.99, 9.28, 21.795], [1.993, 0.241, 23.199], [3.015, 2.706, 15.105], [2.058, 1.382, 19.476], [3.623, 9.066, 18.022], [7.252, 5.371, 19.762], [0.713, 6.748, 16.291], [3.352, 6.954, 12.747], [7.04, 8.591, 16.212], [3.193, 8.871, 14.321], [7.418, 3.97, 18.246], [0.097, 8.77, 16.15], [7.337, 2.647, 16.317], [3.76, 4.226, 17.708], [8.453, 1.745, 13.417], [6.042, 6.666, 16.185], [5.506, 3.146, 12.422], [2.104, 2.725, 17.869], [8.231, 0.165, 11.168], [4.92, 6.346, 13.285], [8.756, 7.225, 13.259], [1.777, 0.161, 17.637], [5.15, 2.589, 17.648], [2.142, 4.836, 13.773], [3.916, 5.06, 15.842], [9.018, 2.414, 15.183]]}, "structure_after_r2SCAN": {"cell_angstrom": [10.5, 10.5, 29.0], "elements": "Si O Si Si Si O O Si O O Si O O O O O Si O Si O O O O Si O Si Si O O O O Si O O O Si Si Si O O O Si Si Si Si O Si O O O O O O Si O O Si O O O O O O O O O Si O O Si O O Hf Hf O O O O Hf O Hf O O O O O O O Hf O O O O Hf Hf O O O Hf Hf O O Hf Hf O O O Hf O O O O O O O Hf Hf O Hf O O O O O O O O Hf O Hf O Hf Hf O O Hf O Hf O Hf O Hf Hf O Sc O O Sc Sc O O Sc O Sc Al O O Al O O O O O Sc", "tags": "00010100000110000111010101100011010000111011011010101100001101001110101121222121112211121121222212212221221122112221221111221112121121122122111111111111111111111111", "positions_angstrom": [[4.517, 4.554, 6.362], [3.075, 4.313, 7.056], [4.161, 9.939, 6.38], [8.47, 4.422, 11.532], [8.043, 7.101, 6.445], [4.311, 0.43, 10.399], [4.951, 3.144, 5.706], [3.866, 0.668, 8.86], [1.1, 3.578, 8.722], [8.564, 9.489, 8.811], [5.426, 1.963, 6.723], [7.207, 8.315, 10.612], [10.328, 0.931, 15.175], [9.339, 2.092, 8.451], [1.422, 2.11, 6.615], [8.844, 5.83, 5.849], [1.598, 0.598, 7.196], [6.374, 6.525, 12.295], [4.643, 0.835, 11.934], [8.354, 5.871, 10.787], [9.036, 8.365, 6.507], [4.818, 4.548, 13.378], [6.899, 2.22, 7.288], [8.784, 5.976, 14.104], [2.257, 0.732, 8.674], [6.977, 6.736, 10.861], [8.48, 9.279, 10.383], [7.51, 6.721, 7.943], [4.508, 1.939, 8.077], [8.569, 0.456, 6.554], [10.571, 9.306, 13.34], [10.114, 8.008, 12.471], [5.689, 4.797, 7.469], [6.232, 1.383, 12.118], [2.621, 10.382, 6.16], [6.006, 6.187, 8.242], [9.541, 4.578, 6.564], [8.461, 1.982, 7.069], [2.014, 7.391, 14.653], [5.857, 6.142, 9.826], [0.8, 6.889, 12.362], [9.264, 9.726, 7.344], [3.539, 4.292, 14.467], [2.053, 6.483, 13.281], [1.624, 3.633, 7.169], [4.065, 2.328, 12.169], [7.742, 0.749, 12.488], [5.227, 0.574, 5.908], [6.989, 3.795, 11.578], [0.638, 4.596, 6.305], [7.465, 9.96, 13.412], [5.017, 7.252, 7.521], [9.794, 8.543, 10.99], [6.271, 1.828, 16.376], [9.304, 4.631, 8.198], [4.519, 5.859, 5.371], [5.155, 7.275, 5.894], [0.322, 10.137, 7.388], [6.414, 0.517, 17.373], [5.802, 1.203, 14.984], [6.736, 7.377, 5.51], [1.997, 10.477, 14.647], [4.384, 8.617, 5.473], [4.37, 9.854, 8.019], [8.961, 4.645, 13.109], [9.592, 3.602, 10.65], [0.43, 9.978, 14.76], [8.979, 3.137, 6.048], [10.078, 5.967, 15.05], [10.008, 3.449, 9.083], [4.467, 10.116, 12.998], [9.268, 5.269, 17.713], [3.948, 3.04, 21.916], [0.371, 9.41, 18.133], [9.192, 1.629, 21.431], [3.95, 1.667, 23.391], [2.201, 4.157, 21.614], [0.484, 0.319, 19.577], [0.45, 3.043, 21.912], [7.315, 2.774, 19.681], [5.706, 1.495, 19.31], [7.423, 5.844, 14.953], [5.697, 1.629, 21.43], [3.946, 6.927, 23.362], [1.773, 5.542, 17.435], [0.496, 8.069, 19.744], [4.211, 9.526, 15.921], [2.204, 9.414, 21.602], [2.145, 6.651, 19.288], [7.362, 0.189, 19.61], [7.449, 4.488, 23.435], [0.462, 5.488, 19.612], [3.945, 4.485, 23.437], [0.452, 8.297, 21.883], [5.697, 5.635, 23.0], [9.197, 4.154, 21.62], [7.408, 8.007, 19.689], [3.955, 9.723, 23.421], [9.202, 0.373, 23.008], [7.573, 9.265, 18.032], [5.697, 4.155, 21.625], [0.451, 4.488, 23.429], [7.452, 8.294, 21.887], [1.766, 1.782, 15.922], [0.448, 6.927, 23.354], [5.694, 6.882, 21.408], [3.987, 2.697, 19.793], [9.192, 6.57, 19.333], [5.706, 9.412, 21.606], [2.201, 6.887, 21.404], [5.176, 7.702, 14.441], [5.941, 5.392, 17.581], [7.446, 1.669, 23.392], [0.453, 9.725, 23.421], [0.451, 1.668, 23.382], [9.119, 1.332, 19.366], [3.953, 8.295, 21.884], [7.446, 6.928, 23.363], [5.706, 6.59, 19.316], [3.853, 8.03, 19.717], [9.27, 2.76, 18.033], [4.044, 0.243, 19.08], [9.193, 6.884, 21.405], [7.456, 9.724, 23.426], [3.884, 5.528, 19.18], [2.098, 8.093, 17.723], [9.272, 7.975, 17.874], [2.2, 5.635, 22.993], [9.174, 10.496, 17.801], [7.446, 3.041, 21.918], [0.646, 2.836, 19.752], [6.084, 9.686, 14.762], [9.198, 5.635, 22.995], [0.411, 3.244, 15.961], [5.555, 8.028, 17.825], [5.704, 0.373, 23.01], [2.205, 1.631, 21.429], [0.396, 4.03, 18.06], [9.201, 9.412, 21.603], [2.204, 0.373, 23.007], [3.194, 2.806, 14.971], [2.264, 1.528, 19.296], [3.812, 9.185, 17.878], [7.462, 5.492, 19.583], [0.783, 6.902, 16.192], [3.429, 7.033, 12.623], [7.17, 8.672, 16.044], [3.3, 8.955, 14.229], [7.626, 4.106, 18.053], [0.253, 8.949, 15.99], [7.552, 2.796, 16.102], [3.957, 4.321, 17.585], [8.565, 1.887, 13.234], [6.109, 6.762, 16.051], [5.572, 3.219, 12.336], [2.302, 2.858, 17.686], [8.331, 0.233, 11.074], [4.982, 6.441, 13.18], [8.849, 7.331, 13.198], [1.954, 0.305, 17.48], [5.362, 2.703, 17.455], [2.235, 4.929, 13.698], [4.086, 5.189, 15.707], [9.216, 2.654, 14.928]]}, "run_times": ["melt and quench of 2 cells with the learned potential PET-MAD, 64 runs (164 atoms): 2,057 to 5,938 s each on 4 vCPUs (AMD EPYC, Intel Xeon).", "r²SCAN relaxation, 128 runs (164 atoms): 103 to 852 s each on 16 vCPUs (AMD EPYC, Intel Xeon).", "HSE06 single point, 4 runs (164 atoms): 403 to 654 s each on 16 vCPUs (AMD EPYC)."]}